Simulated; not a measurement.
{"formula": "CaTi(BO3)2", "space_group": "R-3", "property": "Seebeck coefficient against doping and temperature", "of": {"carriers": "holes"}, "method": {"name": "Boltzmann equation at a constant relaxation time, on HSE06's bands with spin–orbit coupling, as our own script fitted them to its levels and r²SCAN's", "program": "The DFT code and BoltzTraP2 26.3.1", "known_error": "In our only tests with gaps over 1 eV in r²SCAN, on three oxides and TiCoSb, whose gaps reach 2.2 eV, it fell short of all 14 measured coefficients, typically by a third."}, "notes": ["BoltzTraP2 interpolated the bands from 167 k-points that symmetry leaves distinct, and misses further points near the edges by about 3 meV.", "Each mass is that of one parabolic band with as many holes and the same conductivity or Seebeck coefficient.", "The values without an axis are for grains of all orientations side by side.", "While one sign of carrier conducts, the coefficient depends on how the relaxation time changes with energy, and not on its length. The second set of values has scattering in proportion to the density of states, which in doped crystals missed measurements by more, nearly always falling short, and sometimes had the wrong sign.", "Doping only moves the Fermi level in the static crystal's bands, which is crude at 10²¹ per cm³. Phonon drag and polarons are left out, and whether the crystal can be so doped or so heated isn't calculated.", "The remaining notes are on the crystal's structure and ground state.", "In a wide-gap oxide of Ti, V, Nb, Ta, Mo or W, the gap in r²SCAN is typically 0 to 15% below the measured edge of absorption, by our tests."], "caution": "Some of these results are doubtful; see the notes after them.", "values": {"net_doping_per_cm3": [1e+18, 1e+19, 1e+20, 1e+21], "seebeck_coefficient_microvolt_per_K": {"300 K": [702, 505, 311, 143], "600 K": [792, 594, 396, 204], "900 K": [831, 633, 435, 237]}, "seebeck_coefficient_with_scattering_by_density_of_states_microvolt_per_K": {"300 K": [618, 420, 227, 71], "600 K": [724, 526, 329, 144], "900 K": [780, 582, 384, 191]}, "seebeck_coefficient_by_axis_microvolt_per_K": {"a": {"300 K": [707, 509, 316, 147], "600 K": [794, 595, 398, 204], "900 K": [829, 630, 432, 234]}, "c": {"300 K": [665, 467, 273, 107], "600 K": [782, 583, 387, 204], "900 K": [855, 657, 460, 270]}}, "conductivity_over_relaxation_time_1e18_per_ohm_m_s": {"300 K": [0.013, 0.13, 1.3, 11], "600 K": [0.0093, 0.093, 0.92, 8.5], "900 K": [0.0067, 0.067, 0.67, 6.3]}, "conductivity_over_relaxation_time_by_axis_1e18_per_ohm_m_s": {"a": {"300 K": [0.018, 0.18, 1.7, 16], "600 K": [0.013, 0.13, 1.3, 12], "900 K": [0.0092, 0.092, 0.91, 8.5]}, "c": {"300 K": [0.0046, 0.046, 0.43, 3.0], "600 K": [0.0025, 0.025, 0.25, 2.1], "900 K": [0.0019, 0.019, 0.19, 1.7]}}, "fermi_level_below_the_valence_band_top_eV": {"300 K": [-0.14, -0.08, -0.02, 0.06], "600 K": [-0.36, -0.24, -0.12, 0.01], "900 K": [-0.6, -0.42, -0.24, -0.05]}, "conductivity_mass_in_electron_masses": {"300 K": [2.1, 2.1, 2.2, 2.5], "600 K": [3.0, 3.0, 3.1, 3.3], "900 K": [4.2, 4.2, 4.2, 4.5]}, "seebeck_mass_in_electron_masses": {"300 K": [5.0, 5.1, 5.2, 5.7], "600 K": [5.1, 5.1, 5.1, 5.0], "900 K": [4.6, 4.6, 4.5, 4.4]}, "highest_power_factor_over_relaxation_time_1e10_W_per_m_K2_s": {"300 K": 23, "600 K": 35, "900 K": 35}, "doping_at_that_power_factor_per_cm3": {"300 K": 1e+21, "600 K": 1e+21, "900 K": 1e+21}, "seebeck_coefficient_at_that_power_factor_microvolt_per_K": {"300 K": 143, "600 K": 204, "900 K": 237}, "gap_of_these_bands_eV": 4.91}, "structure": {"cell": {"a": 4.816, "c": 15.602}, "sites": [["Ca", "3a", 0, 0, 0], ["Ti", "3b", 0, 0, 0.5], ["B", "6c", 0, 0, 0.2385], ["O", "18f", 0.0273, 0.4082, 0.9071]], "relaxed_in": "r²SCAN", "starting_structure": "a calculated one, made by putting other elements into a structure from the Materials Project or the Crystallography Open Database and relaxing it with the learned potential PET-OMat"}, "ground_state": {"method": "r²SCAN", "program": "dft", "energy_above_hull_meV_per_atom": 7, "magnetic_order": "none"}, "notes_on_the_results": {"notes": ["The bands are r²SCAN's, corrected by a fit to HSE06's own levels at 56 k-points. Near the edges the fit misses a point that is left out of it by about 2 meV, on average.", "The bands have a gap of 4.91 eV, against a gap of 3.56 eV in r²SCAN with spin–orbit coupling.", "Within 0.3 eV of their top, the valence bands have maxima at the zone-boundary point k = (0, 0.5, 1) (3 valleys), at Γ (one valley, shared by 2 bands, 0.22 eV lower) and at a point near k = (0.55, −0.24, 1.26) (6 valleys, 0.27 eV lower). Here k is in the reciprocal axes of the conventional cell. Valleys with a barrier of under 15 meV between them count as one.", "The highest power factor is sought among the dopings of 10¹⁷ to 10²¹ per cm³ that give the coefficient the carriers' own sign, and leave the Fermi level within 0.5 eV of the gap. At 300, 600 and 900 K it is still rising at one of those limits."]}, "run_times": {"this_property": ["r²SCAN+SOC single point with band energies, 4 runs (10 atoms, 98 k-points): from 7 s (bands at 14 k-points) to 13 s (bands at 74 k-points) on 16 vCPUs (AMD EPYC), summing to 39 s.", "Gaussian-process model of a hybrid's correction to the bands, 3 runs: 1 s each on 4 vCPUs (Intel Xeon), summing to 3 s.", "HSE06+SOC single point with band energies, 2 runs (10 atoms, 4×4×4 k-mesh, light settings): 60 s (bands at 19 k-points) and 62 s (bands at 23 k-points) on 16 vCPUs (AMD EPYC).", "BoltzTraP2, band interpolation and Boltzmann transport (10 atoms, 11 bands, 167 irreducible k-points): 7 s on 4 vCPUs (Intel Xeon).", "BoltzTraP2, band interpolation and search for valleys (10 atoms, 11 bands, 167 irreducible k-points): 3 s on 4 vCPUs (Intel Xeon).", "Together these used 44 vCPU-minutes."]}}